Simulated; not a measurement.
{"formula": "ZnSbO2Br", "space_group": "P2_1/m", "property": "effective masses", "method": {"name": "r²SCAN+rVV10 without spin–orbit coupling or phonons, as the bare bands' conductivity masses, averaged over each edge's carriers at 300 K", "program": "The DFT code and BoltzTraP2 26.3.1", "known_error": "In our tests against HSE06 with spin–orbit coupling, r²SCAN's mean masses were 8% off for the electrons of 12 semiconductors and 13% off for the holes of nine, which were mostly too light."}, "notes": ["The layers lie in the bc plane.", "A carrier's mass is the harmonic mean over directions.", "The distance to the next band is the least at one k-point, among the states within 0.1 eV of the edge.", "Spin–orbit coupling on its heavy atoms can change the masses markedly.", "Coordinates of k are in the reciprocal axes of the conventional cell.", "The remaining notes are on the crystal's structure and ground state.", "The gap in r²SCAN+rVV10 is typically 20 to 30% too narrow, by our tests."], "structure": {"cell": {"a": 6.643, "b": 4.024, "c": 6.978, "beta": 91.06}, "sites": [["Zn", "2e", 0.1046, 0.25, 0.1276], ["Sb", "2e", 0.1757, 0.25, 0.62], ["O", "2e", 0.006, 0.25, 0.8559], ["O", "2e", 0.9532, 0.25, 0.399], ["Br", "2e", 0.4482, 0.25, 0.2175]], "relaxed_in": "r²SCAN+rVV10", "starting_structure": "a calculated one from the Alexandria database"}, "values": {"electron_mass_mₑ": 0.84, "electron_masses_by_direction_mₑ": {"at 10° from a": 0.51, "at 10° from the normal to the ab plane": 0.74, "along b": 3.7}, "electron_mass_within_layers_mₑ": 1.2, "electron_density_of_states_mass_mₑ": 1.1, "effective_density_of_conduction_states_at_300_K_per_cm3": 2.9e+19, "conduction_bottom_at": "zone-boundary point k = (0, 0, 0.5)", "distance_to_the_next_conduction_band_eV": 0.8, "hole_mass_mₑ": 1.2, "hole_masses_by_direction_mₑ": {"at 9° from a": 0.68, "along b": 1.4, "at 9° from the normal to the ab plane": 3.3}, "hole_mass_within_layers_mₑ": 1.9, "hole_density_of_states_mass_mₑ": 1.6, "effective_density_of_valence_states_at_300_K_per_cm3": 5.2e+19, "valence_top_at": "zone-boundary point k = (0.5, 0, −0.5)", "distance_to_the_next_valence_band_eV": 0.65}, "ground_state": {"method": "r²SCAN+rVV10", "program": "dft", "energy_above_hull_meV_per_atom": 32, "magnetic_order": "none"}, "run_times": {"this_property": ["r²SCAN+rVV10 single point with band energies, 5 runs (10 atoms, 48 k-points): from 6 s (bands at 87 k-points) to 17 s (bands at 320 k-points) on 16 vCPUs (Intel Xeon), summing to 54 s.", "BoltzTraP2, band interpolation and Boltzmann transport (10 atoms, 4 bands, 598 irreducible k-points): 6 s on 4 vCPUs (AMD EPYC).", "Together these used 15 vCPU-minutes."]}}